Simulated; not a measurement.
{"formula": "FrVN2", "space_group": "Fd-3m", "property": "refractive index and optical absorption", "method": {"name": "r²SCAN by independent particles, moved to HSE06's gap, without excitons, local fields, phonons or spin–orbit coupling", "program": "dft", "known_error": "In our tests on 54 crystals with direct gaps over 1.2 eV, it missed the refractive index measured below the gap by 3% on average, while Abbe numbers were about a quarter too high, and absorption near the edge was often only half the measured."}, "notes": ["The onsets share the error of HSE06's gap. In our tests on 150 semiconductors to which it gave 1 to 4 eV, HSE06 missed the measured gap by 0.3 eV on average, and was up to about 1 eV too narrow in ionic ones.", "The remaining notes are on the crystal's structure and ground state.", "Nearly all the compounds of Fr from which the hull is built are copies of like elements' compounds, so a missing competing phase is likelier than usual."], "caution": "Some of these results are doubtful; see the notes after them.", "structure": {"origin_choice": 2, "cell": {"a": 8.374}, "sites": [["Fr", "8a", 0.125, 0.125, 0.125], ["V", "8b", 0.375, 0.375, 0.375], ["N", "16d", 0.5, 0.5, 0.5]], "relaxed_in": "r²SCAN", "starting_structure": "a guess, made by putting other elements into another crystal's structure, with its cell estimated from like compounds, by learned potentials and a fit to DFT's volumes"}, "values": {"refractive_index_at_long_wavelengths": 3.34, "electronic_permittivity": 11.2, "refractive_index_at_589_nm": 3.13, "abbe_number": null, "onset_of_direct_absorption_at_1_per_μm_eV": 1.25, "onset_above_band_gap_eV": 0.02, "onset_of_direct_absorption_at_10_per_μm_eV": 1.49, "direct_absorption_at_589_nm_per_μm": 44, "efficiency_of_an_ideal_solar_cell_0.5_μm_thick_by_direct_absorption_percent": 31.9}, "ground_state": {"method": "r²SCAN", "program": "dft", "energy_above_hull_meV_per_atom": 0, "magnetic_order": "none"}, "notes_on_the_results": {"notes": ["Every transition is moved up by 0.48 eV, which makes the least direct gap 1.25 eV, as in HSE06. The band gap in HSE06 is 1.23 eV, and without phonons nothing is absorbed between the two.", "The transition across r²SCAN's least direct gap, at Γ, is allowed: its Kane energy 2|p|²/m is 2.58 eV, as a mean over polarisations. Several states lie at each end, and the Kane energy is summed over those at one end.", "Up to 8 eV, the mean ε₂, smoothed by 0.1 eV, has peaks of 17 at 1.7 eV and 4.9 at 6.9 eV.", "Light of 589 nm lies above the direct gap, so the index there is the real part of a complex one, which we haven't tested and which can change fast with the wavelength. The index doesn't rise from 656 nm to 486, where it is 3.49 and 2.58, so it has no Abbe number.", "Sunlight (AM1.5G) offers 38.6 mA/cm² above the band gap of 1.23 eV, of which a film 500 nm thick on a mirror, with no reflection at its front, absorbs 37.2. With only the radiative loss of a perfect absorber with that gap, a film's efficiency would be 31.9%.", "The remaining notes are on the crystal's structure and ground state.", "At its size, the gap in r²SCAN is typically 20 to 40% too narrow, by our tests, and can be under half the real one."]}, "run_times": {"this_property": ["HSE06 single point with band energies (8 atoms, 5×5×5 k-mesh, bands at 1 k-point): 12 s on 16 vCPUs (Intel Xeon).", "HSE06 single point (8 atoms, 5×5×5 k-mesh): 15 s on 16 vCPUs (Intel Xeon).", "r²SCAN single point with independent-particle optics, 2 runs (8 atoms, 6×6×6 k-mesh): 12 s (1 k-point for the optics, 22 empty bands) and 90 s (40 empty bands, k·p interpolation between the k-points) on 4 vCPUs (Intel Xeon).", "Together these used 14 vCPU-minutes."]}}